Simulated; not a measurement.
{"subject": "Zn₂SnO₄ with Hf on 6.25% of the Zn sites (1.5×10²¹ cm⁻³)", "series": ["Dopants on 6.25% of the Zn sites of Zn₂SnO₄ (1.5×10²¹ cm⁻³)", "Hf on Zn in Zn₂SnO₄"], "host": {"name": "Zn₂SnO₄", "space_group": "P4_122", "conventional_vectors_ang": {"a": [6.133, 0.0, 0.0], "b": [0.0, 6.133, 0.0], "c": [0.0, 0.0, 8.615]}, "about": "Its lattice was relaxed beforehand in our DFT code, with r²SCAN. It's an inverse spinel with its octahedral Zn and Sn ordered.", "conduction_edge_at": "Γ", "valence_edge_at": "0.56 of the way from Γ to Z"}, "cell": {"about": "One neutral dopant in a periodic cell with the undoped lattice, so the dopants form an ordered array, all of them substitutional, with no pairs, clusters or compensating defects. It doesn't show whether so much can be dissolved, or how much of it would be active in a real sample. In particular, one neutral dopant can't form a negative DX centre by taking another's electron.", "formula": "Zn15Sn8O32Hf", "nearest_dopants_apart_ang": 8.7, "vectors_ang": [[6.133, 6.133, 0.0], [-6.133, 6.133, 0.0], [0.0, 6.133, 8.615]]}, "structure": {"method": "r²SCAN in VASP 6.6.1 (our patched build), on a k-mesh of 3×3×3, through Γ, with our own optimiser. PBEsol first relaxed 12 starts with no symmetry in a cell of 56 atoms: the dopant on each of the 2 distinct sites, and on the best one or two, with its neighbours moved out or in, with a bond broken in either of two ways, and shaken. r²SCAN then relaxed the lowest few there, each with the symmetry that it nearly had, and the best once more with no symmetry and a bond stretched. That search was repeated in a cell of 28 atoms, where free electrons cost more, and its best form, if new, was tried too. A form with less symmetry is taken only if it's lower by about 0.03 eV. In r²SCAN, a dopant whose valence differs from the replaced atom's began with a moment, and unless one is given lost it, or was lower without it. A hybrid's own relaxation, which wasn't run, might trap a carrier that this leaves free.", "known_error": "The search can miss a lower form for a dopant with two or more spare electrons. ", "site": "Zn 4a, beside 6 O", "point_group": "2", "keeps_the_site's_symmetry": true, "dopant's_move_ang": 0.05, "bonds_ang": ["O 2.011", "O 2.011", "O 2.070", "O 2.070", "O 2.159", "O 2.159"], "the_replaced_atom's_bonds_ang": ["O 2.049", "O 2.049", "O 2.109", "O 2.109", "O 2.211", "O 2.211"], "atoms_near_the_dopant_ang": ["Hf 0.000 0.000 0.000", "O -1.550 -1.281 0.016", "O 1.550 -1.281 -0.016", "O 0.039 0.229 -2.057", "O -0.039 0.229 2.057", "O 1.515 1.535 -0.079", "O -1.515 1.535 0.079", "Zn -1.474 -1.339 2.248", "Zn 1.474 -1.339 -2.248", "Sn 3.153 0.082 -0.014", "Sn -3.153 0.082 0.014", "Sn -1.467 1.763 2.200", "Sn 1.467 1.763 -2.200", "Zn -1.546 -2.949 -1.134", "Zn 1.546 -2.949 1.134", "O -2.904 0.218 2.078", "O 2.904 0.218 -2.078", "O -0.086 -2.843 2.207", "O 0.087 -2.843 -2.207", "Zn 1.606 0.231 3.251", "Zn -1.606 0.231 -3.251", "Zn -1.544 3.229 -1.100", "Zn 1.544 3.229 1.100", "O 3.217 0.241 2.060", "O -3.217 0.241 -2.060", "O -0.059 3.222 2.227", "O 0.059 3.222 -2.227"], "other_forms": [{"energy_over_it_eV": 0.13, "site": "Zn 4a, beside 6 O", "point_group": "1", "keeps_the_site's_symmetry": false, "dopant's_move_ang": 0.15, "bonds_ang": ["O 1.965", "O 2.076", "O 2.099", "O 2.103", "O 2.117", "O 2.293"]}, {"energy_over_it_eV": 0.5, "site": "Zn 4c, beside 4 O", "point_group": "2", "keeps_the_site's_symmetry": true, "dopant's_move_ang": 0.01, "bonds_ang": ["O 1.942", "O 1.942", "O 1.964", "O 1.964"]}], "notes": ["Another site or form lies close, and the other methods might prefer it."]}, "lattice_strain": {"method": "r²SCAN in VASP 6.6.1 (our patched build): the doped cell's stress, less the undoped cell's and corrected for the plane waves' cutoff and the forces left on its atoms, over the host's stiffness. This is the strain that would free the cell, to first order, averaged over the dopant's orientations. It includes the free carriers' own effect. The bands below are at the undoped lattice, and the gap's further change is the undoped host's under this strain, in r²SCAN.", "known_error": "Against measured lattices, for 17 dopants in Si, Ge, diamond, GaAs, GaSb and two oxides, the median error in the strain over the dopants' density was 0.25 Å³, or 9%, with every sign right, which passed our check. In those oxides, Nb's in SrTiO₃ was 1% too large, and Sn's in In₂O₃ 37% too small. It has no layered host.", "mean_linear_strain_percent": 0.871, "by_axis_percent": {"across c": 0.832, "along c": 0.948}, "linear_strain_over_the_dopants'_density_ang3": 5.64, "gap's_further_change_eV": -0.111}, "bands": {"method": "Each method is a self-consistent run in VASP 6.6.1 (our patched build) on the structure above, with a Gaussian smearing of 0.08 eV and no spin–orbit coupling. Our own script unfolds its orbitals by projecting them on the host's Bloch states. A doped cell's band edge is where most of the weight of the host's edge state has gone, so the dopant's own states may lie in the gap beyond it. Where the dopant splits degenerate states, an edge or valley is the mean of those that fold onto one k-point of the cell. Changes are from the same cell with no dopant, and an edge's own shift is against the mean potential at the cores of the host's atoms beyond the dopant's neighbours. A share on an atom is that of the weight within all the atoms' spheres. Carriers count as free where over half of their orbital (or 35%, if that gives a whole number of them) lies on the host's few states nearest the edge, or nearly all on its nearest dozen, and the edge itself holds some. Two filled orbitals that share one such state evenly count as one. The plane waves reach 430 eV, with the PAW files Hf_pv, O_GW, Sn_d and Zn_GW. The undoped host's Fermi surface for that many carriers comes from fine k-meshes of its primitive cell, in the same method, at 0 K, and gives the rigid bands' values. The unfolded band's shift and slope at one pair of k-points then give the values with the dopant, and those with the same carriers in a uniform background in its place. Those points lie away from the array's Bragg planes, on HSE06's surface for the nearest of 0.5, 1, 2 or 3 carriers in the cell. An ordered array also slows an orbital just by mixing in the host's states that it folds nearby, as a random alloy wouldn't. So the slope is divided by that which the same mixture of up to 14 of the nearest would have in the rigid bands. The Fermi level and the edges keep the array's repulsion between those states, except among nearly level ones, whose mean is taken. The optical mass is ne²/ε₀ωp², with ωp unscreened, so a measured plasma edge lies lower by about √ε∞. It has no enhancement by phonons. None of these functionals has the carriers' dynamical screening, which narrows a real doped crystal's gap, and only the hybrid has part of their exchange. The absorption edge is the lowest vertical transition that the carriers don't block, whether or not it's allowed, with no excitons or band tails. The band that holds no carriers is taken to shift as its edge does. The array folds host states near the conduction edge onto each other, and the dopant's self-consistent potential mixes them. The scattering potential is the root-mean-square matrix element between those that first become nearly level, about 1.69 eV from the edge and 0.81 Å⁻¹ apart, times the cell's volume. Where a second band is nearly level at the same wavevector, the mean includes the element with it too, which may be zero by symmetry. In the Born approximation the rate of scattering between them goes as its square. It isn't a mobility, and says nothing of scattering between other states. It's left out where the dopant mixes them strongly with further levels. Levels are from the doped cell's valence edge, and their ranges are over the k-points that were run. The dopant's own are the states with over a quarter of their weight on it, within the energies that were looked at.", "known_error": "The masses missed our check against measured plasma energies: for 10 pairs of host and dopant, HSE06's median error was 32%, and the meta-GGAs' 19 to 34%. In HSE06, Mo in In₂O₃ got no mass, and counts as a miss. P in Ge was within 1%, Sn in In₂O₃ about 10% too light, C in GaAs 45% too heavy, and Nb in SrTiO₃ 65% too light. Two labs' masses for Al in ZnO themselves differ by a factor of 1.8. The rise of the absorption edge, or of the Fermi level over the valence edge, missed our check: for 10 donors in oxides and GaN, HSE06's was always above the measured one, by a median of 0.24 eV, or 82%, and the meta-GGAs' by 0.23 to 0.29 eV. It had the right order in 39 of the 41 pairs of one lab's samples that differ by over 0.05 eV. The gap's narrowing by carriers missed our check: for Si in β-Ga₂O₃ and Zn in GaAs, HSE06 gave only about 12% of that inferred from measurements, and the meta-GGAs about 5%. In our tests on F in ZnO and Al in Si, a cutoff of 620 eV with finer grids moved the meta-GGAs' change of gap, Fermi level and mass by at most 1%. For Al in 54 atoms of Si, a finer k-mesh moved HSE06's by 3%, 1% and under 1%. The array's shape matters. For 147 dopants in two shapes of cell, scaled to one concentration, r²SCAN's change of gap differed by a median of 0.012 eV (28% of it), and for one in ten by over 0.04 eV, or more than its own size. Between two shapes of cell, for 120 donors and acceptors in r²SCAN, the dopant's effect on the Fermi level differed by a median of 0.006 eV (2% of its depth), and for one in ten by over 0.04 eV (9%). Its effect on the mass differed by under 4% of the mass for nine in ten. ", "HSE06, a screened hybrid": {"k_mesh": "2×2×2, shifted off Γ", "spin": "It was run without spin.", "outcome": "Each dopant gives 2 free electrons to the host's conduction band, or 3.1×10²¹ cm⁻³.", "undoped_gap_eV": 3.226, "gap_change_eV": -0.235, "conduction_edge": {"shift_eV": -0.337, "weight_kept_percent": 99, "on_the_dopant_percent": 1.2}, "valence_edge": {"shift_eV": -0.102, "weight_kept_percent": 83, "on_the_dopant_percent": 0.2, "split_between": [{"shift_eV": -0.448, "weight_percent": 9}, {"shift_eV": -0.101, "weight_percent": 47}, {"shift_eV": 0.028, "weight_percent": 25}]}, "free_electrons": {"with_the_dopant": {"fermi_level_above_the_conduction_edge_eV": 1.974, "fermi_level_above_the_valence_edge_eV": 4.965, "absorption_edge's_rise_eV": 1.735, "optical_mass_in_electron_masses": 0.57, "unscreened_plasma_energy_eV": 2.73}, "undoped_in_a_uniform_background": {"gap_change_eV": -0.282, "fermi_level_above_the_conduction_edge_eV": 2.069, "absorption_edge's_rise_eV": 1.784, "optical_mass_in_electron_masses": 0.53, "unscreened_plasma_energy_eV": 2.83}, "undoped_with_rigid_bands": {"fermi_level_above_the_conduction_edge_eV": 1.938, "absorption_edge's_rise_eV": 1.935, "optical_mass_in_electron_masses": 0.56, "optical_mass_by_axis": {"across c": 0.571, "along c": 0.54}, "unscreened_plasma_energy_eV": 2.76, "states_at_the_fermi_level_per_eV_cm3": 3.4e+21}}, "band_at_the_fermi_surface": {"slope_over_the_undoped_band's": 0.98, "with_only_the_seven_nearest_put_down_to_the_array": 0.98, "with_the_array's_own_slowing": 0.97, "weight_kept_percent": 96, "on_the_dopant_percent": 1.6, "mostly_in_its_shell": "d", "on_the_replaced_atom_when_undoped_percent": 0.8}, "scattering_potential_for_electrons_eV_ang3": 36.0}, "r²SCAN, a meta-GGA": {"k_mesh": "4×4×4, shifted off Γ", "spin": "It was run without spin.", "outcome": "Each dopant gives 2 free electrons to the host's conduction band, or 3.1×10²¹ cm⁻³.", "undoped_gap_eV": 2.006, "gap_change_eV": 0.001, "conduction_edge": {"shift_eV": -0.1, "weight_kept_percent": 99, "on_the_dopant_percent": 1.3}, "valence_edge": {"shift_eV": -0.1, "weight_kept_percent": 84, "on_the_dopant_percent": 0.2, "split_between": [{"shift_eV": -0.451, "weight_percent": 10}, {"shift_eV": -0.102, "weight_percent": 43}, {"shift_eV": 0.047, "weight_percent": 27}]}, "free_electrons": {"with_the_dopant": {"fermi_level_above_the_conduction_edge_eV": 1.838, "fermi_level_above_the_valence_edge_eV": 3.845, "absorption_edge's_rise_eV": 1.831, "optical_mass_in_electron_masses": 0.627, "unscreened_plasma_energy_eV": 2.6}, "undoped_in_a_uniform_background": {"gap_change_eV": -0.042, "fermi_level_above_the_conduction_edge_eV": 1.934, "absorption_edge's_rise_eV": 1.884, "optical_mass_in_electron_masses": 0.579, "unscreened_plasma_energy_eV": 2.71}, "undoped_with_rigid_bands": {"fermi_level_above_the_conduction_edge_eV": 1.912, "absorption_edge's_rise_eV": 1.904, "optical_mass_in_electron_masses": 0.584, "optical_mass_by_axis": {"across c": 0.594, "along c": 0.564}, "unscreened_plasma_energy_eV": 2.7, "states_at_the_fermi_level_per_eV_cm3": 3.6e+21}, "rigid_bands'_change_with_spin_orbit_coupling": {"fermi_level's_depth_eV": -0.001, "optical_mass_percent": 0}}, "band_at_the_fermi_surface": {"slope_over_the_undoped_band's": 0.93, "with_only_the_seven_nearest_put_down_to_the_array": 0.93, "with_the_array's_own_slowing": 0.92, "weight_kept_percent": 96, "on_the_dopant_percent": 1.7, "mostly_in_its_shell": "d", "on_the_replaced_atom_when_undoped_percent": 0.8}, "scattering_potential_for_electrons_eV_ang3": 25.0, "dopant's_own_levels": [{"shell": "d", "lies": "in the conduction band", "mean_eV": 5.45, "range_eV": [4.64, 6.11], "filled_percent": 0, "on_the_dopant_percent": 38}], "energies_looked_at_eV": [-1.0, 5.5]}, "TASK, a meta-GGA made for band gaps": {"k_mesh": "4×4×4, shifted off Γ", "spin": "It was run without spin.", "outcome": "Each dopant gives 2 free electrons to the host's conduction band, or 3.1×10²¹ cm⁻³.", "undoped_gap_eV": 2.892, "gap_change_eV": -0.073, "conduction_edge": {"shift_eV": -0.183, "weight_kept_percent": 99, "on_the_dopant_percent": 1.2}, "valence_edge": {"shift_eV": -0.11, "weight_kept_percent": 84, "on_the_dopant_percent": 0.2, "split_between": [{"shift_eV": -0.453, "weight_percent": 11}, {"shift_eV": -0.118, "weight_percent": 45}, {"shift_eV": 0.038, "weight_percent": 28}]}, "free_electrons": {"with_the_dopant": {"fermi_level_above_the_conduction_edge_eV": 1.736, "fermi_level_above_the_valence_edge_eV": 4.555, "absorption_edge's_rise_eV": 1.653, "optical_mass_in_electron_masses": 0.654, "unscreened_plasma_energy_eV": 2.55}, "undoped_in_a_uniform_background": {"gap_change_eV": -0.104, "fermi_level_above_the_conduction_edge_eV": 1.841, "absorption_edge's_rise_eV": 1.726, "optical_mass_in_electron_masses": 0.6, "unscreened_plasma_energy_eV": 2.66}, "undoped_with_rigid_bands": {"fermi_level_above_the_conduction_edge_eV": 1.801, "absorption_edge's_rise_eV": 1.791, "optical_mass_in_electron_masses": 0.612, "optical_mass_by_axis": {"across c": 0.628, "along c": 0.583}, "unscreened_plasma_energy_eV": 2.64, "states_at_the_fermi_level_per_eV_cm3": 3.8e+21}}, "band_at_the_fermi_surface": {"slope_over_the_undoped_band's": 0.94, "with_only_the_seven_nearest_put_down_to_the_array": 0.92, "with_the_array's_own_slowing": 0.91, "weight_kept_percent": 95, "on_the_dopant_percent": 1.9, "mostly_in_its_shell": "d", "on_the_replaced_atom_when_undoped_percent": 0.7}, "scattering_potential_for_electrons_eV_ang3": 29.0, "dopant's_own_levels": [{"shell": "d", "lies": "in the conduction band", "mean_eV": 6.25, "range_eV": [5.43, 6.83], "filled_percent": 0, "on_the_dopant_percent": 37}], "energies_looked_at_eV": [-1.0, 6.3]}, "LAK, a meta-GGA made for gaps and bonding": {"k_mesh": "4×4×4, shifted off Γ", "spin": "It was run without spin.", "outcome": "Each dopant gives 2 free electrons to the host's conduction band, or 3.1×10²¹ cm⁻³.", "undoped_gap_eV": 2.263, "gap_change_eV": 0.01, "conduction_edge": {"shift_eV": -0.088, "weight_kept_percent": 99, "on_the_dopant_percent": 1.2}, "valence_edge": {"shift_eV": -0.097, "weight_kept_percent": 84, "on_the_dopant_percent": 0.2, "split_between": [{"shift_eV": -0.445, "weight_percent": 11}, {"shift_eV": -0.103, "weight_percent": 46}, {"shift_eV": 0.052, "weight_percent": 27}]}, "free_electrons": {"with_the_dopant": {"fermi_level_above_the_conduction_edge_eV": 1.828, "fermi_level_above_the_valence_edge_eV": 4.101, "absorption_edge's_rise_eV": 1.832, "optical_mass_in_electron_masses": 0.61, "unscreened_plasma_energy_eV": 2.64}, "undoped_in_a_uniform_background": {"gap_change_eV": -0.019, "fermi_level_above_the_conduction_edge_eV": 1.916, "absorption_edge's_rise_eV": 1.891, "optical_mass_in_electron_masses": 0.563, "unscreened_plasma_energy_eV": 2.75}, "undoped_with_rigid_bands": {"fermi_level_above_the_conduction_edge_eV": 1.902, "absorption_edge's_rise_eV": 1.896, "optical_mass_in_electron_masses": 0.568, "optical_mass_by_axis": {"across c": 0.577, "along c": 0.55}, "unscreened_plasma_energy_eV": 2.74, "states_at_the_fermi_level_per_eV_cm3": 3.5e+21}}, "band_at_the_fermi_surface": {"slope_over_the_undoped_band's": 0.93, "with_only_the_seven_nearest_put_down_to_the_array": 0.93, "with_the_array's_own_slowing": 0.92, "weight_kept_percent": 96, "on_the_dopant_percent": 1.8, "mostly_in_its_shell": "d", "on_the_replaced_atom_when_undoped_percent": 0.9}, "scattering_potential_for_electrons_eV_ang3": 24.0, "dopant's_own_levels": [{"shell": "d", "lies": "in the conduction band", "mean_eV": 5.6, "range_eV": [4.92, 6.29], "filled_percent": 0, "on_the_dopant_percent": 42}], "energies_looked_at_eV": [-1.0, 5.8]}, "agreement": "The methods agree on the number of free carriers. At the undoped lattice the gap narrows in HSE06 and TASK, and changes by no more than 0.01 eV in r²SCAN and LAK. Against the rigid bands', the optical mass changes by no more than 8% in HSE06, r²SCAN, TASK and LAK."}, "run_times": ["PBEsol relaxation of a doped cell in VASP, 24 runs (28 to 56 atoms): 54 to 1,094 s each on 8 vCPUs (AMD EPYC, Intel Xeon).", "r²SCAN relaxation of a doped cell in VASP, 6 runs (28 to 56 atoms): 550 to 3,994 s each on 32 vCPUs (AMD EPYC, Intel Xeon).", "r²SCAN relaxation of a doped cell in VASP, 3 runs (28 atoms): 1,191 to 4,786 s each on 16 vCPUs (AMD EPYC, Intel Xeon).", "r²SCAN bands of the doped cell in VASP (56 atoms): 872 s on 32 vCPUs (Intel Xeon).", "r²SCAN stress of the doped cell in VASP (56 atoms): 1,088 s on 32 vCPUs (AMD EPYC).", "r²SCAN stress of the undoped cell in VASP (56 atoms): 788 s on 32 vCPUs (AMD EPYC).", "r²SCAN bands of the undoped cell in VASP (56 atoms): 685 s on 32 vCPUs (AMD EPYC).", "r²SCAN bands of the undoped cell with carriers in a uniform background in VASP (56 atoms): 603 s on 32 vCPUs (Intel Xeon).", "TASK bands of the doped cell in VASP (56 atoms): 1,706 s on 32 vCPUs (AMD EPYC).", "TASK bands of the undoped cell in VASP (56 atoms): 606 s on 32 vCPUs (AMD EPYC).", "TASK bands of the undoped cell with carriers in a uniform background in VASP (56 atoms): 508 s on 32 vCPUs (AMD EPYC).", "LAK bands of the doped cell in VASP (56 atoms): 798 s on 32 vCPUs (Intel Xeon).", "LAK bands of the undoped cell in VASP (56 atoms): 538 s on 32 vCPUs (Intel Xeon).", "LAK bands of the undoped cell with carriers in a uniform background in VASP (56 atoms): 512 s on 32 vCPUs (AMD EPYC).", "HSE06 bands of the doped cell in VASP (56 atoms): 4,923 s on 32 vCPUs (AMD EPYC).", "HSE06 bands of the undoped cell in VASP (56 atoms): 4,917 s on 32 vCPUs (AMD EPYC).", "HSE06 bands of the undoped cell with carriers in a uniform background in VASP (56 atoms): 4,991 s on 32 vCPUs (Intel Xeon)."]}